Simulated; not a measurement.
{"formula": "Sc4Pb2N", "space_group": "I4/mmm", "property": "Bader charges", "method": {"name": "r²SCAN, with Bader's analysis of the density", "program": "our DFT code", "known_error": "In our tests on over 100 crystals, our DFT code's and VASP's mean charges of an element differed by 0.01 e in the median, and by about 0.3 e at most, in perchlorates, where our DFT code's match a calculation with all the electrons."}, "notes": ["A Bader charge is not an oxidation state: in a salt it's usually smaller, and in an alloy it also counts how the atoms share the space.", "Our own script averages the atoms' charges, and gives any maximum of the density on a bond between two like atoms of a non-metal or metalloid to those atoms.", "Electrons between the atoms, as in an electride, count as an atom's unless the density has a maximum there.", "The values leave out spin–orbit coupling."], "caution": "The crystal's structure or ground state is in some doubt; see the notes after the results.", "structure": {"cell": {"a": 4.41, "c": 15.055}, "sites": [["Sc", "4c", 0, 0.5, 0], ["Sc", "4e", 0, 0, 0.1515], ["Pb", "4e", 0, 0, 0.3531], ["N", "2a", 0, 0, 0]], "relaxed_in": "r²SCAN", "starting_structure": "a calculated one from the Open Quantum Materials Database"}, "values": {"mean_charges_e": {"Sc": 1.51, "Pb": -2.0, "N": -2.04}, "mean_basin_volumes_Å3": {"Sc": 12.2, "Pb": 41.7, "N": 14.5}}, "ground_state": {"method": "r²SCAN", "program": "our DFT code", "energy_above_hull_meV_per_atom": 0, "magnetic_order": "ferromagnetic", "kind_of_order_is_decided_in_this_method": false}, "notes_on_the_results": {"notes": ["The remaining notes are on the crystal's structure and ground state.", "The magnetic order is undecided, since the lowest states are too close to rank with confidence. DFT often gives a metal weak moments that the real one lacks, so this one's may not be real."]}, "run_times": {"this_property": ["Our DFT code, r²SCAN single point with Bader charges (7 atoms, 576 k-points, spin-polarised): 75 s on 4 vCPUs (Intel Xeon)."]}}